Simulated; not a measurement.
{"formula": "Ca2Fe2Si2C", "space_group": "C2/m", "property": "plasma frequency and Fermi velocity", "method": {"name": "r²SCAN", "program": "The DFT code and BoltzTraP2 26.3.1", "known_error": "In our tests on 28 metals, its plasma frequencies missed the measured ones by 13% in the median and were mostly too high, most of all in the magnets Fe and FeSn, at 1.7 and 2.6 times the measured."}, "notes": ["BoltzTraP2 interpolated the bands from 514 irreducible k-points. The sums over the Fermi surface are at 300 K, without spin–orbit coupling. The plasma frequency is Drude's, unscreened. All electrons are taken to have one mean free path λ, which isn't calculated. Correlations that make electrons heavier are left out.", "These are the figures of the magnetic order that is given, and can change much with that order.", "The remaining notes are on the crystal's structure and ground state.", "r²SCAN puts the magnetic metals Cr, Fe and Co too low in energy beside many of their compounds, so one that has been made can seem unstable, most of all where that element is among its competing phases.", "r²SCAN can give a metal moments that are too large, or that the real one lacks, and can choose the wrong order."], "values": {"plasma_frequency_eV": 2.81, "rms_fermi_velocity_1e5_m_per_s": 2.93, "resistivity_times_mean_free_path_1e-16_ohm_m2": 20.1, "lowest_plasma_frequency_eV": 1.6, "highest_plasma_frequency_eV": 3.61, "resistivity_times_mean_free_path_along_best_axis_1e-16_ohm_m2": 12.6, "resistivity_times_mean_free_path_along_worst_axis_1e-16_ohm_m2": 52.0}, "structure": {"cell": {"a": 10.678, "b": 3.975, "c": 6.981, "beta": 130.8}, "sites": [["Ca", "4i", 0.4351, 0, 0.7029], ["Fe", "4i", 0.1976, 0, 0.0886], ["Si", "4i", 0.1631, 0, 0.7273], ["C", "2a", 0, 0, 0]], "relaxed_in": "r²SCAN", "starting_structure": "a calculated one, made by putting other elements into a structure from the Materials Project or the Crystallography Open Database and relaxing it with the learned potential PET-OMat"}, "ground_state": {"method": "r²SCAN", "program": "dft", "energy_above_hull_meV_per_atom": 65, "magnetic_order": "antiferromagnetic"}, "notes_on_the_results": {"notes": ["The plasma frequency is 3.61 eV along b, 2.85 at 8° from the normal to the bc plane and 1.60 at 8° from c, with a root mean square of 2.81. On their own k-mesh, these sums have 0.56 states per eV and atom at the Fermi level.", "The resistivity times λ is 12.6 × 10⁻¹⁶ Ω m² along b, 19.7 at 11° from the normal to the bc plane and 52.0 at 11° from c, with a harmonic mean of 20.1."]}, "run_times": {"this_property": ["r²SCAN single point with band energies, 3 runs (7 atoms, 756 k-points, spin-polarised): from 39 s (bands at 186 k-points) to 47 s (bands at 320 k-points) on 16 vCPUs (AMD EPYC), summing to 2.1 min.", "BoltzTraP2, band interpolation and Boltzmann transport, 2 runs (7 atoms, 6 bands): 4 s (186 irreducible k-points) and 4 s (514 irreducible k-points) on 4 vCPUs.", "Together these used 34 vCPU-minutes."]}}